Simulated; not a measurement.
{"material": "amorphous SiO₂/largely crystalline HfO₂ with an oxide layer of 50% Al and 50% Tc", "family": "dipole layers between amorphous silica and largely crystalline hafnia", "design": {"dopant": "Tc", "codopant": "Al", "share": 50}, "added_cations_1e14_per_cm2": {"Al": 3.63, "Tc": 3.63}, "method": "Learned potentials made this structure. NEP89 quenched the two films, and PET-MAD relaxed them, and then, with every mass set to 25 u, melted the middle of the stack at 5000 K, held it at 3200 K for 4.5 ps, cooled it to 1400 K in 9 ps and then to 100 K, and relaxed it. r²SCAN at 500 eV (PAW, Γ point, dipole correction) then relaxed it for up to 12 steps, towards 0.12 eV/Å. Atoms tagged 0 stayed where the potentials put them, and those tagged 2 moved as one body. The undoped stacks' and crystalline oxides' values were calculated beforehand in the DFT code, with the same PAW files. A threshold shift is the vacuum step of a blank, which is the same stack with a layer of HfO₂, less this stack's. In trials with Tc alone, no chain of bonds joined the silica to the hafnia in 8 of 11 cells. The shift of such a cell is that of two separate faces with the oxide between them, and not of a bonded gate stack.", "check_against_measurements": "This method missed its check: for six elements, differences between mean shifts were 0.32 V off, where 0.25 was allowed and predicting no change gives 0.44. That supports a large change's direction, and not its size. The other quantities are unchecked. Measured with Al alone, in other stacks: +40 mV for each 10¹⁴/cm² (Suarez-Segovia et al., IEEE Electron Device Letters), and +0.12 V for 0.56 nm of its oxide (Zheng et al., IEEE Transactions on Electron Devices, 2022). No measured shift was compared for Tc.", "limits": "There is no silicon channel, gate metal or fixed charge, and the layer was put at the interface by hand. The potentials have no explicit long-range electrostatics. PET-MAD's energies favour large dipoles more than r²SCAN's do, so it probably exaggerates differences between layers. The slab's free faces can set its gap. The melt's height is fixed by an assumed volume for each oxide, which the added thickness mostly repeats.", "note": "This is one small glass. Its step scatters from glass to glass by 0.6 to 1.2 V, depending on the layer, so only the mean of many is a prediction. A state's shares are as the DFT code divides it among the atoms, and another division would give other shares.", "zero_of_the_shifts": "The blank only adds HfO₂ to HfO₂, which should shift nothing, yet its vacuum step lies 0.26 ± 0.05 V from that of the stack with no layer, for an unknown cause. So the zero of these shifts is unsure by about that much, and those from the blank were mostly more negative than the measured ones.", "r2SCAN": {"vacuum_step_hafnia_less_silica_eV": 0.142, "slab_gap_eV": 0.964, "highest_filled_state_shares": {"O": 0.95, "Si": 0.0, "Hf": 0.04, "Al": 0.0, "Tc": 0.0}, "lowest_empty_state_shares": {"O": 0.5, "Si": 0.01, "Hf": 0.0, "Al": 0.01, "Tc": 0.48}, "threshold_shift_V": -1.819, "largest_force_left_eV_per_angstrom": 1.381, "dopants": {"Al": {"effective_coordination_number": 4.27, "oxygen_bond_angstrom": 1.798, "share_of_its_oxygens_on_Si": 0.31, "share_of_its_oxygens_on_Hf": 0.5}, "Tc": {"effective_coordination_number": 3.91, "oxygen_bond_angstrom": 1.726, "share_of_its_oxygens_on_Si": 0.12, "share_of_its_oxygens_on_Hf": 0.18}}, "Si_O_Si_bridges": 44, "oxygens_on_one_Si": 8, "O_O_bonds": 0}, "structure_from_the_learned_potentials": {"cell_angstrom": [10.5, 10.5, 30.0], "elements": "O O O O Si O O Si Si Si O O Si O O O O Si Si O O O O O Si Si O Si O O O O O Si Si Si O Si Si Si Si O O O O O O Si O O O O O O O O O O Si Si Si O O Si O O Si O O O Si O O O Hf O O Hf O O O Hf O O Hf O Hf Hf O O O O Hf Hf Hf O O O Hf Hf O O O O O O O Hf Hf Hf Hf O O Hf Hf O O O O Hf O O Hf Hf O Hf O Hf O O O Hf O O O O O O Hf O O O O O O O O O Al O O O O O Al O O Tc O Al Tc O O O O O O O Tc Al Tc O", "tags": "0100101111100111011011101001101010000000011100100110101000010000011011102121121212222122211211122112222222111111122211111211211212121212222212111111111111111111111111111111", "positions_angstrom": [[6.782, 2.084, 7.411], [7.097, 8.494, 13.435], [2.41, 1.189, 8.209], [6.141, 0.869, 5.172], [0.976, 6.879, 11.146], [6.708, 7.78, 6.44], [5.18, 7.623, 11.85], [8.482, 1.934, 13.43], [10.109, 4.846, 9.667], [6.515, 8.564, 11.944], [1.245, 1.224, 10.771], [4.824, 8.987, 5.293], [7.979, 6.825, 6.858], [2.742, 2.99, 12.23], [4.637, 6.204, 9.753], [10.321, 7.776, 10.345], [10.348, 5.186, 8.094], [2.391, 0.453, 9.649], [8.758, 7.34, 9.826], [9.706, 1.882, 7.814], [9.33, 0.828, 10.225], [1.356, 0.605, 15.902], [8.78, 5.71, 10.084], [5.014, 4.557, 7.609], [6.164, 1.164, 11.38], [10.426, 5.354, 6.478], [1.465, 5.712, 6.026], [10.224, 1.922, 10.997], [2.077, 9.412, 9.284], [2.702, 5.34, 8.304], [10.021, 3.315, 10.206], [10.083, 3.88, 5.922], [9.935, 1.962, 12.6], [9.359, 0.531, 8.648], [7.016, 2.098, 5.799], [4.957, 0.007, 5.9], [5.346, 5.989, 5.35], [6.513, 0.741, 8.268], [1.21, 9.049, 7.932], [5.143, 7.518, 5.96], [9.977, 2.309, 6.268], [7.638, 8.073, 10.78], [0.105, 9.213, 14.246], [0.869, 5.399, 10.535], [9.336, 6.486, 5.983], [7.905, 10.429, 8.287], [3.549, 0.596, 10.722], [2.366, 6.455, 7.177], [0.948, 1.643, 5.933], [5.969, 10.077, 11.673], [6.222, 1.27, 9.765], [7.331, 5.355, 7.047], [6.679, 0.873, 17.083], [8.602, 1.874, 5.459], [4.008, 3.649, 9.931], [1.222, 7.476, 7.722], [6.362, 3.542, 5.398], [3.753, 7.246, 6.823], [2.174, 0.802, 6.613], [4.146, 6.551, 11.271], [5.979, 4.816, 6.328], [10.334, 9.829, 8.207], [5.356, 10.391, 7.498], [4.13, 4.898, 8.925], [1.809, 9.721, 6.584], [2.585, 7.158, 11.275], [4.083, 3.564, 11.572], [3.577, 0.885, 5.792], [8.333, 1.085, 14.789], [4.284, 5.117, 12.075], [8.075, 0.491, 16.358], [8.545, 7.534, 8.178], [7.762, 5.676, 23.002], [9.496, 4.38, 20.995], [2.51, 6.795, 23.298], [2.822, 9.706, 20.486], [0.681, 1.985, 19.172], [9.512, 1.544, 23.3], [7.811, 1.977, 19.25], [7.76, 8.202, 22.81], [0.709, 7.181, 19.32], [4.26, 4.212, 24.398], [4.252, 2.955, 22.815], [6.011, 8.168, 24.761], [2.51, 1.547, 23.3], [8.012, 7.445, 18.86], [6.012, 6.794, 23.293], [4.26, 9.461, 24.396], [2.513, 5.361, 24.828], [9.567, 9.598, 20.867], [3.719, 7.469, 18.875], [0.757, 8.202, 22.812], [7.846, 8.549, 20.67], [2.404, 0.819, 19.117], [4.268, 3.16, 20.712], [6.014, 5.36, 24.822], [0.759, 2.953, 22.817], [6.038, 9.642, 20.855], [6.202, 0.73, 19.235], [6.012, 1.544, 23.298], [9.511, 2.917, 24.77], [2.508, 8.169, 24.768], [6.011, 0.108, 24.825], [2.512, 0.11, 24.826], [4.26, 0.43, 23.006], [7.76, 2.952, 22.814], [5.991, 7.018, 20.965], [9.457, 5.876, 19.58], [7.764, 3.251, 20.777], [0.726, 3.254, 20.713], [4.381, 8.457, 20.657], [0.785, 10.008, 19.096], [9.527, 1.828, 21.165], [0.76, 9.457, 24.397], [7.761, 9.457, 24.395], [9.512, 0.107, 24.826], [2.501, 4.333, 20.9], [2.554, 5.48, 17.37], [5.987, 4.238, 21.272], [9.569, 0.667, 19.306], [9.319, 7.033, 21.176], [7.762, 0.427, 23.008], [2.44, 5.829, 19.5], [4.205, 8.5, 17.26], [9.51, 8.166, 24.764], [0.922, 8.656, 20.608], [2.603, 7.138, 21.165], [7.762, 4.21, 24.395], [6.051, 1.79, 21.131], [9.51, 5.36, 24.824], [7.878, 9.887, 19.018], [0.762, 4.209, 24.401], [2.486, 1.829, 21.077], [6.01, 2.92, 24.766], [7.969, 9.292, 16.182], [0.762, 0.426, 23.007], [0.763, 5.674, 23.008], [2.51, 2.919, 24.772], [9.513, 6.793, 23.295], [4.252, 8.204, 22.812], [7.579, 4.932, 19.441], [4.26, 5.678, 23.007], [0.247, 3.992, 16.516], [0.665, 4.727, 19.201], [3.177, 10.173, 17.534], [5.558, 9.274, 18.463], [1.169, 7.023, 15.434], [7.684, 4.419, 16.523], [7.198, 8.659, 17.772], [5.568, 3.603, 15.056], [9.348, 0.798, 17.274], [0.396, 6.855, 12.705], [4.003, 1.287, 15.538], [6.068, 7.785, 16.479], [7.212, 7.933, 15.077], [5.209, 2.404, 11.914], [7.506, 1.508, 12.232], [0.018, 7.55, 14.346], [2.509, 2.616, 17.576], [2.635, 1.295, 12.063], [1.93, 3.972, 16.665], [6.728, 6.047, 14.526], [3.404, 8.938, 15.33], [2.53, 0.302, 13.468], [4.434, 4.902, 19.427], [8.954, 7.11, 14.987], [2.54, 3.834, 15.104], [4.366, 1.684, 19.222], [2.827, 0.142, 15.252], [5.996, 5.486, 20.045], [7.028, 4.403, 14.991], [8.165, 3.516, 13.844]]}, "structure_after_r2SCAN": {"cell_angstrom": [10.5, 10.5, 30.0], "elements": "O O O O Si O O Si Si Si O O Si O O O O Si Si O O O O O Si Si O Si O O O O O Si Si Si O Si Si Si Si O O O O O O Si O O O O O O O O O O Si Si Si O O Si O O Si O O O Si O O O Hf O O Hf O O O Hf O O Hf O Hf Hf O O O O Hf Hf Hf O O O Hf Hf O O O O O O O Hf Hf Hf Hf O O Hf Hf O O O O Hf O O Hf Hf O Hf O Hf O O O Hf O O O O O O Hf O O O O O O O O O Al O O O O O Al O O Tc O Al Tc O O O O O O O Tc Al Tc O", "tags": "0100101111100111011011101001101010000000011100100110101000010000011011102121121212222122211211122112222222111111122211111211211212121212222212111111111111111111111111111111", "positions_angstrom": [[6.782, 2.084, 7.411], [7.306, 8.528, 13.277], [2.41, 1.189, 8.209], [6.141, 0.869, 5.172], [1.094, 6.946, 11.08], [6.708, 7.78, 6.44], [5.284, 7.711, 11.729], [8.617, 2.134, 13.168], [10.164, 4.885, 9.673], [6.62, 8.649, 11.852], [1.346, 1.233, 10.708], [4.824, 8.987, 5.293], [7.979, 6.825, 6.858], [2.785, 2.997, 12.208], [4.712, 6.22, 9.666], [10.393, 7.8, 10.293], [10.348, 5.186, 8.094], [2.459, 0.439, 9.634], [8.822, 7.367, 9.805], [9.706, 1.882, 7.814], [9.418, 0.843, 10.208], [1.696, 0.87, 15.735], [8.84, 5.746, 10.108], [5.014, 4.557, 7.609], [6.221, 1.269, 11.329], [10.426, 5.354, 6.478], [1.465, 5.712, 6.026], [10.356, 1.954, 10.893], [2.11, 9.405, 9.26], [2.702, 5.34, 8.304], [10.127, 3.334, 10.103], [10.083, 3.88, 5.922], [10.11, 2.084, 12.477], [9.359, 0.531, 8.648], [7.016, 2.098, 5.799], [4.957, 0.007, 5.9], [5.346, 5.989, 5.35], [6.513, 0.741, 8.268], [1.21, 9.049, 7.932], [5.143, 7.518, 5.96], [9.977, 2.309, 6.268], [7.709, 8.168, 10.674], [-0.134, 9.645, 13.509], [0.92, 5.445, 10.542], [9.336, 6.486, 5.983], [7.905, 10.429, 8.287], [3.634, 0.575, 10.682], [2.366, 6.455, 7.177], [0.948, 1.643, 5.933], [6.118, 10.189, 11.684], [6.18, 1.316, 9.72], [7.331, 5.355, 7.047], [6.981, 1.204, 16.73], [8.602, 1.874, 5.459], [4.009, 3.662, 9.929], [1.222, 7.476, 7.722], [6.362, 3.542, 5.398], [3.753, 7.246, 6.823], [2.174, 0.802, 6.613], [4.256, 6.612, 11.183], [5.979, 4.816, 6.328], [10.334, 9.829, 8.207], [5.356, 10.391, 7.498], [4.13, 4.898, 8.925], [1.809, 9.721, 6.584], [2.7, 7.21, 11.125], [4.114, 3.614, 11.574], [3.577, 0.885, 5.792], [8.461, 1.255, 14.463], [4.368, 5.182, 11.977], [8.357, 0.755, 16.04], [8.545, 7.534, 8.178], [8.212, 6.043, 22.518], [9.96, 4.76, 20.48], [2.96, 7.162, 22.815], [3.223, 10.047, 20.112], [1.22, 2.32, 18.639], [9.962, 1.91, 22.816], [8.236, 2.324, 18.801], [8.21, 8.569, 22.326], [1.145, 7.547, 18.801], [4.71, 4.578, 23.915], [4.702, 3.322, 22.332], [6.461, 8.535, 24.278], [2.96, 1.913, 22.816], [8.466, 7.798, 18.472], [6.462, 7.161, 22.81], [4.71, 9.828, 23.913], [2.963, 5.728, 24.345], [10.003, 10.0, 20.414], [4.158, 7.855, 18.587], [1.207, 8.568, 22.329], [8.312, 8.929, 20.257], [2.839, 1.087, 18.808], [4.71, 3.545, 20.228], [6.464, 5.727, 24.338], [1.208, 3.319, 22.334], [6.49, 10.03, 20.452], [6.592, 1.09, 18.813], [6.462, 1.911, 22.815], [9.961, 3.283, 24.286], [2.958, 8.535, 24.284], [6.46, 0.475, 24.341], [2.962, 0.477, 24.342], [4.71, 0.796, 22.522], [8.21, 3.319, 22.33], [6.43, 7.387, 20.491], [9.923, 6.243, 19.09], [8.205, 3.635, 20.29], [1.182, 3.622, 20.191], [4.857, 8.851, 20.252], [1.212, 10.32, 18.644], [10.008, 2.22, 20.646], [1.21, 9.824, 23.913], [8.211, 9.823, 23.911], [9.962, 0.474, 24.343], [2.945, 4.688, 20.403], [3.157, 6.417, 16.817], [6.423, 4.62, 20.784], [10.016, 1.026, 18.843], [9.846, 7.436, 20.693], [8.211, 0.794, 22.524], [2.888, 6.216, 19.036], [4.62, 8.676, 16.862], [9.96, 8.532, 24.281], [1.315, 8.951, 20.165], [2.972, 7.474, 20.707], [8.212, 4.577, 23.911], [6.451, 2.183, 20.636], [9.96, 5.726, 24.34], [8.271, 10.246, 18.6], [1.211, 4.576, 23.918], [2.928, 2.186, 20.618], [6.46, 3.286, 24.283], [8.237, 9.566, 15.887], [1.211, 0.792, 22.523], [1.213, 6.041, 22.524], [2.96, 3.286, 24.288], [9.963, 7.16, 22.811], [4.702, 8.571, 22.328], [8.013, 5.298, 18.955], [4.71, 6.045, 22.523], [0.994, 5.185, 15.36], [1.132, 5.095, 18.64], [3.622, 10.474, 17.073], [5.909, 9.604, 18.081], [1.507, 8.277, 15.184], [8.799, 4.647, 16.256], [7.543, 8.961, 17.48], [6.256, 3.805, 15.62], [9.69, 1.12, 16.826], [0.652, 7.05, 12.677], [4.156, 1.734, 14.906], [6.464, 7.922, 16.296], [7.563, 8.105, 14.911], [5.24, 2.453, 11.897], [7.644, 1.762, 11.951], [0.243, 8.124, 14.09], [2.873, 3.564, 16.735], [2.736, 1.282, 12.046], [2.629, 4.99, 15.854], [7.202, 6.175, 14.538], [4.073, 9.28, 14.956], [2.597, 0.206, 13.362], [4.878, 5.279, 18.924], [9.364, 7.454, 14.905], [3.596, 4.956, 14.465], [4.724, 2.057, 18.71], [3.188, 0.404, 15.121], [6.436, 5.862, 19.559], [7.624, 4.58, 15.038], [8.33, 3.716, 13.576]]}, "run_times": ["melt and quench of 2 cells with the learned potential PET-MAD, 64 runs (172 atoms): 3,551 to 6,414 s each on 4 vCPUs (AMD EPYC, Intel Xeon).", "r²SCAN relaxation, 128 runs (172 atoms): 168 to 1,793 s each on 16 vCPUs (AMD EPYC, Intel Xeon).", "HSE06 single point, 2 runs (172 atoms): 1,101 to 1,253 s each on 16 vCPUs (AMD EPYC, Intel Xeon)."]}